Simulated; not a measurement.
{"formula": "Ba2H3I", "space_group": "P-3m1", "property": "dielectric response", "method": {"name": "r²SCAN perturbation theory, at 0 K", "program": "dft", "known_error": "In our tests against measurements, in r²SCAN, electronic permittivities of main-group and closed-shell compounds were typically 4% too high (65 crystals), and static ones under 20 were 4% off (85, mostly measured at room temperature)."}, "notes": ["The indices and the reflectance, at normal incidence, hold well below the gap and above the vibrations, and the polarisability is by Clausius and Mossotti's relation. A single permittivity is a mean over directions, and the single index and the reflectance follow from the mean electronic permittivity. The principal indices are listed lowest first, and the birefringence is their spread.", "Tensors have x along a and y in the plane of a and b, and a Born tensor is that of the atom at its site's listed position, with a row for each direction of the field. An element's sites are numbered in the structure's order.", "The listed frequencies are harmonic, at Γ and transverse, with each degenerate set given once. Stability away from Γ wasn't calculated.", "The values leave out spin–orbit coupling.", "The remaining notes are on the crystal's structure and ground state.", "The gap in r²SCAN is typically 20 to 30% too narrow, by our tests."], "caution": "Some of these results are doubtful; see the notes after them.", "structure": {"cell": {"a": 4.511, "c": 8.094}, "sites": [["Ba", "2d", "1/3", "2/3", 0.184], ["H", "1a", 0, 0, 0], ["H", "2d", "1/3", "2/3", 0.8564], ["I", "1b", 0, 0, 0.5]], "relaxed_in": "r²SCAN", "starting_structure": "a calculated one from the Materials Project"}, "values": {"static_permittivity": 10.7, "electronic_permittivity": 4.16, "ionic_permittivity": 6.58, "refractive_index": 2.04, "principal_refractive_indices": [2.009, 2.056, 2.056], "birefringence": 0.047, "reflectance_below_the_gap": 0.117, "electronic_polarisability_Å3_per_formula_unit": 17.5, "static_permittivity_tensor": [[12.0, 0, 0], [0, 12.0, 0], [0, 0, 8.23]], "electronic_permittivity_tensor": [[4.23, 0, 0], [0, 4.23, 0], [0, 0, 4.04]], "born_charges_e": [{"site": "Ba", "mean": 2.33, "tensor": [[2.38, 0, 0], [0, 2.38, 0], [0, 0, 2.24]]}, {"site": "H1", "mean": -1.19, "tensor": [[-1.29, 0, 0], [0, -1.29, 0], [0, 0, -0.97]]}, {"site": "H2", "mean": -1.12, "tensor": [[-1.18, 0, 0], [0, -1.18, 0], [0, 0, -1.0]]}, {"site": "I", "mean": -1.25, "tensor": [[-1.12, 0, 0], [0, -1.12, 0], [0, 0, -1.52]]}], "infrared_active_frequencies_cm-1": [65, 91, 447, 582, 738, 867], "permittivity_that_each_adds": [0.98, 0.75, 3.86, 0.08, 0.57, 0.34], "other_optical_frequencies_cm-1": [68, 124, 713, 833], "highest_polar_longitudinal_frequency_cm-1": 949}, "ground_state": {"method": "r²SCAN", "program": "dft", "energy_above_hull_meV_per_atom": 0, "magnetic_order": "none"}, "notes_on_the_results": {"notes": ["The k-mesh may be coarse for the vibrations. It wasn't refined further, since a small error in their forces would change the static permittivity by under 4%.", "Of the 6.58 that the ions add to the mean permittivity, 3.86 comes from the vibration at 447 cm⁻¹ (kinetic energy 99% H), 0.98 from that at 65 cm⁻¹ (69% I and 31% Ba) and 0.75 from that at 91 cm⁻¹ (69% I and 31% Ba). The polar vibrations' mean frequency, weighted by what each adds and taken over inverse squares, is 139 cm⁻¹.", "The lowest optical vibration's kinetic energy is 69% I and 31% Ba, and the highest one's 100% H.", "The structure's symmetry forbids piezoelectricity."]}, "run_times": {"this_property": ["r²SCAN DFPT Γ-point phonons, permittivity and Born charges with their ground state (6 atoms, 75 k-points, further k-points of its own for the field's response): 29 s on 4 vCPUs (Intel Xeon 6975P-C)."]}}